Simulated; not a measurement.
{"reaction": "Fe(CO)4(SMe2) → Fe(CO)4 + Me2S", "what": "Loss of SMe2 from tetracarbonyl(dimethyl sulfide)iron as a neutral molecule, in the gas", "ligands": {"CO": "carbonyl", "SMe2": "dimethyl sulfide"}, "about": "Each species is calculated as one uncharged molecule in vacuum, in its lowest form found, whatever its form in a real solid, liquid or vapour. Molecules are chosen to fill series, and some have never been made.", "series": ["Loss of L from Fe(CO)4L as a neutral molecule, in the gas"], "method": {"program": "The DFT code, in Gaussian basis sets, with all electrons and scalar relativity (X2C).", "structures": "Shapes, conformers and spins were searched with the learned potential OrbMol-v2. The lowest few of each spin were then relaxed in PBE0-D3(BJ), which also gave the harmonic vibrations. That used x2c-TZVPPall on C and H, and the energies' basis on other atoms.", "energies": "Single points on those structures, each with a search for lower electronic states, in x2c-TZVPPall (quadruple zeta from K on) with added diffuse functions, and with no counterpoise correction. Open shells are unrestricted, and so is a singlet where that lowers it. Each species has the spin that is lowest in ωB97M-V, which is the main method. ωB97M(2) is a double hybrid. Its second-order term can fail badly for a partly filled d shell, above all in the first row.", "CCSD(T)": "On restricted Hartree–Fock orbitals, in x2c-TZVPPall, plus MP2's change on going to x2c-QZVPPall with added diffuse functions. Hf to Hg instead have cc-pwCVTZ-PP and cc-pwCVQZ-PP, with core potentials. The valence is correlated, with any shells just under it, and the rest is frozen. It isn't extrapolated to a complete basis.", "thermal_terms": "An ideal gas at 1 bar, of rigid rotors with PBE0-D3(BJ)'s unscaled harmonic vibrations. The entropy of modes under about 100 cm⁻¹ is damped by Grimme's formula. Only one conformer counts, so entropies and free energies of floppy molecules are rough. All the methods share these terms, and the spin–orbit shift.", "charges_and_bond_orders": "Intrinsic charges and spin populations come from the DFT code's own form of intrinsic atomic orbitals, and bond orders are Wiberg–Mayer indices in similar orbitals.", "spin_orbit_coupling": "Only degenerate radicals' first-order lowering is counted, from their PBE0 orbitals, or for a free atom from the DFT code's built-in PBE atom."}, "check_against_measurements": "On 25 measured binding enthalpies of neutral ligands (mostly CO on transition metals, and amines and ethers on group 13), ωB97M-V is off by a mean of 13 kJ/mol (12%), and misses the marks that were set beforehand. Its changes between like molecules are 52% off, and 23 of the 27 clear ones have the right sign. The other methods' mean errors are PBE0-D3(BJ) 14% (a miss), r²SCAN-D4 17% (a miss), ωB97M(2) 27% (a miss), CCSD(T) 9.9% on 18. CCSD(T)'s leaves out 2 cases with a free Cu atom or opposed spins, withheld by a rule made after this check showed that such values can be far off.", "check_of_the_search": "Of 139 random reactions that were searched again, with 2.5 times the effort and other random starts, 0 of 263 species and 2 of 32 saddles came out over 4 kJ/mol lower. The largest fall in a barrier was 41 kJ/mol (13%). The reaction enthalpies moved by a mean of 0.1 kJ/mol (0.04%). That leaves out 1 whose repeat hadn't ended.", "doubts": ["Some of these results are doubtful; see the notes after them."], "products_less_reactants": {"enthalpy_at_298_K_kJ_per_mol": {"ωB97M-V": 106.0, "PBE0-D3(BJ)": 117.3, "r²SCAN-D4": 138.1, "ωB97M(2)": 220.3, "CCSD(T)": 155.9}, "agreement": "The 5 values agree on its sign. They span 114 kJ/mol, or 108% of ωB97M-V's.", "its_parts_kJ_per_mol": {"ωB97M-V electronic energy": 115.9, "spin–orbit shift": 0.0, "PBE0-D3(BJ) zero-point energy": -11.9, "heating to 298 K": 2.1}, "PBE0-D3(BJ)_entropy_at_298_K_J_per_mol_K": 194, "ωB97M-V_Gibbs_energy_at_1_bar_kJ_per_mol": {"298 K": 48, "500 K": 8, "700 K": -32}, "D3(BJ)_dispersion's_part_of_PBE0's_value_kJ_per_mol": 24.5}, "the_broken_bond_in_PBE0-D3(BJ)": {"ligand": "SMe2", "distances_Å": {"Fe–S": 2.276}, "bond_order": 0.39, "relaxed_force_constant_N_per_m": 129, "ligand's_intrinsic_charge_e": 0.31, "ligand's_Bader_charge_e": 0.21, "electronic_energy_to_part_the_unrelaxed_fragments_kJ_per_mol": 204, "their_relaxation_afterwards_kJ_per_mol": {"the rest": -77, "the ligand": -1}}, "ceilings_on_the_rate": {"method": "A rough ceiling, as no path was searched: the equilibrium constant, times the rate at which the two products would rejoin if every collision of hard spheres 5 Å across did so, and at most kT/h. A barrier to rejoining, a change of spin or the need to line up makes the real rate lower, perhaps by powers of ten. It's the forward rate alone, in the high-pressure limit, so a small molecule at a reactor's pressure can be far slower, and a surface far faster. The rates aren't checked against measurements, and an error of 10 kJ/mol changes one 8-fold at 300 °C. The methods share their entropies, whose error can be tenfold too, and isn't in the spread.", "200 °C": {"log10_of_the_rate_per_s": {"ωB97M-V": 8.3, "PBE0-D3(BJ)": 7.1, "r²SCAN-D4": 4.8, "ωB97M(2)": -4.3, "CCSD(T)": 2.8}, "spread_across_methods_in_powers_of_ten": 12.6, "in_ωB97M-V": {"set_by": "the products' parting", "ΔH_kJ_per_mol": 105, "log10_of_the_prefactor_of_exp(−ΔH/RT)_per_s": 19.9}}, "300 °C": {"log10_of_the_rate_per_s": {"ωB97M-V": 10.4, "PBE0-D3(BJ)": 9.3, "r²SCAN-D4": 7.4, "ωB97M(2)": -0.1, "CCSD(T)": 5.8}, "spread_across_methods_in_powers_of_ten": 10.4, "in_ωB97M-V": {"set_by": "the products' parting", "ΔH_kJ_per_mol": 103, "log10_of_the_prefactor_of_exp(−ΔH/RT)_per_s": 19.8}}, "400 °C": {"log10_of_the_rate_per_s": {"ωB97M-V": 11.8, "PBE0-D3(BJ)": 10.9, "r²SCAN-D4": 9.3, "ωB97M(2)": 2.9, "CCSD(T)": 7.9}, "spread_across_methods_in_powers_of_ten": 8.9, "in_ωB97M-V": {"set_by": "the products' parting", "ΔH_kJ_per_mol": 102, "log10_of_the_prefactor_of_exp(−ΔH/RT)_per_s": 19.7}}}, "species": [{"species": "Fe(CO)4(SMe2)", "name": "tetracarbonyl(dimethyl sulfide)iron", "formula": "C6H6FeO4S", "spin": "singlet", "spins_tried": ["singlet", "triplet"], "starts_relaxed": {"by the learned potential": 29, "by DFT, until clearly higher": 4}, "in_PBE0-D3(BJ)": {"bonds_to_the_centre": [{"ligand": "CO", "count": 3, "distances_Å": {"Fe–C": 1.774}, "bond_order": 0.83, "relaxed_force_constant_N_per_m": 297, "ligand's_intrinsic_charge_e": -0.24}, {"ligand": "CO", "count": 1, "distances_Å": {"Fe–C": 1.76}, "bond_order": 0.88, "relaxed_force_constant_N_per_m": 330, "ligand's_intrinsic_charge_e": -0.09}, {"ligand": "SMe2", "count": 1, "distances_Å": {"Fe–S": 2.276}, "bond_order": 0.39, "relaxed_force_constant_N_per_m": 129, "ligand's_intrinsic_charge_e": 0.31}], "angles_degrees": {"C–Fe–C": [91, 119, 121], "C–Fe–S": [89, 90, 179]}, "centre's_charge_e": {"intrinsic": 0.47, "Bader": 0.7}, "dipole_moment_D": 4.9, "highest_filled_level_eV": -6.46, "orbital_gap_eV": 5.31, "zero_point_energy_kJ_per_mol": 296.2, "entropy_at_298_K_J_per_mol_K": 502, "strongest_harmonic_infrared_bands_[cm⁻¹,km/mol]": [[663, 314], [2049, 1266], [2062, 1291], [2090, 490], [2155, 432]], "atoms_Å": "Fe 0.000 0.000 0.000; C -1.115 1.359 0.238; O -1.839 2.229 0.422; C 0.219 0.438 -1.690; O 0.359 0.725 -2.785; C -0.613 -1.604 -0.466; O -1.018 -2.630 -0.773; C 1.743 0.190 0.303; O 2.863 0.325 0.494; C -2.008 -0.780 2.521; S -0.255 -0.599 2.181; C 0.098 0.830 3.208; H -2.142 -1.009 3.578; H -2.366 -1.612 1.918; H -2.549 0.126 2.252; H -0.518 1.678 2.915; H 1.148 1.075 3.065; H -0.077 0.569 4.252"}}, {"species": "Fe(CO)4", "name": "tetracarbonyliron", "formula": "C4FeO4", "spin": "triplet", "⟨S²⟩_in_ωB97M-V": 2.028, "spins_tried": ["singlet", "triplet"], "electronic_energies_of_other_low_spins_over_this_one_kJ_per_mol": {"singlet": {"ωB97M-V": 43.4, "PBE0-D3(BJ)": 39.7, "r²SCAN-D4": 29.1, "ωB97M(2)": -34.8}}, "starts_relaxed": {"by the learned potential": 34, "by DFT, until clearly higher": 4}, "in_PBE0-D3(BJ)": {"bonds_to_the_centre": [{"ligand": "CO", "count": 2, "distances_Å": {"Fe–C": 1.818}, "bond_order": 0.77, "relaxed_force_constant_N_per_m": 229, "ligand's_intrinsic_charge_e": -0.17}, {"ligand": "CO", "count": 2, "distances_Å": {"Fe–C": 1.844}, "bond_order": 0.74, "relaxed_force_constant_N_per_m": 212, "ligand's_intrinsic_charge_e": -0.13}], "angles_degrees": {"C–Fe–C": [97, 99, 151]}, "centre's_charge_e": {"intrinsic": 0.59, "Bader": 0.76}, "centre's_intrinsic_spin_population": 1.63, "dipole_moment_D": 1.11, "highest_filled_level_eV": -6.86, "orbital_gap_eV": 3.75, "zero_point_energy_kJ_per_mol": 85.5, "entropy_at_298_K_J_per_mol_K": 413, "strongest_harmonic_infrared_bands_[cm⁻¹,km/mol]": [[439, 44], [526, 64], [559, 83], [2094, 1078], [2106, 2734]], "atoms_Å": "Fe 0.000 0.000 0.000; C 0.174 -1.719 -0.566; O 0.274 -2.796 -0.920; C -1.809 0.006 0.181; O -2.941 0.002 0.293; C 0.143 0.866 -1.621; O 0.186 1.359 -2.643; C 0.480 -0.215 1.768; O 0.734 -0.396 2.859"}}, {"species": "Me2S", "name": "dimethyl sulfide", "formula": "C2H6S", "smiles": "CSC", "spin": "singlet"}], "notes_on_the_results": {"doubts": ["ωB97M-V's reaction energy is 50 kJ/mol below CCSD(T)'s 166 (both electronic), so the main value is unsure.", "The reaction energy by ωB97M(2) lies 82 kJ/mol outside the range of ωB97M-V, PBE0-D3(BJ) and r²SCAN-D4. Either side may be wrong, as where one determinant describes a species badly.", "The methods disagree on the spin of Fe(CO)4: the singlet is lower in ωB97M(2). Every value is for the triplet.", "CCSD(T) is unsure for Fe(CO)4, whose T1 diagnostic is 0.046."]}, "run_times": ["search over shapes, conformers and spins, with the learned potential OrbMol-v2, 3 runs (9 to 18 atoms): 14 to 208 s each on 4 vCPUs (AMD EPYC).", "PBE0-D3(BJ) relaxations and vibrations, in the DFT code (18 atoms): 1,418 s on 8 vCPUs (AMD EPYC).", "single points in four functionals, with PBE0's charges and bond orders, in the DFT code (18 atoms): 253 s on 8 vCPUs (AMD EPYC).", "PBE0-D3(BJ) relaxations and vibrations, in the DFT code, 2 runs (9 atoms): 12 to 2,330 s each on 4 vCPUs (AMD EPYC).", "single points in four functionals, with PBE0's charges and bond orders, in the DFT code, 3 runs (9 atoms): 29 to 347 s each on 4 vCPUs (AMD EPYC).", "CCSD(T) in a triple-zeta basis, and MP2 in a quadruple-zeta one, in the DFT code (18 atoms): 38 s on one H200.", "CCSD(T) in a triple-zeta basis, and MP2 in a quadruple-zeta one, in the DFT code (9 atoms): 1,869 s on 16 vCPUs (AMD EPYC).", "CCSD(T) in a triple-zeta basis, and MP2 in a quadruple-zeta one, in the DFT code (9 atoms): 10 s on 8 vCPUs (AMD EPYC).", "PBE0-D3(BJ) single points of the two unrelaxed fragments, in the DFT code (9 atoms): 17 s on 8 vCPUs (AMD EPYC)."]}